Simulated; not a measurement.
{"formula": "Li8TaNb7O24", "space_group": "R3", "property": "doping limits", "method": {"name": "r²SCAN supercells of the charged native defects, at one k-point, corrected for their size, and set against HSE06's band edges, with the energies of some that come near setting a limit from a larger supercell of 160 atoms", "program": "VASP 6.6.1, with our DFT code for the band edges and the permittivity, and pydefect 0.10.1 for the correction", "known_error": "Where two crystals' limits differed by 0.75 eV or more, the one with the lower value had reached the higher measured carrier density in 26 of 26 p-type pairs, mostly against three oxides, and 36 of 47 n-type ones, and in wide gaps the limits can be too hopeful by 0.7 eV or more."}, "notes": ["A limit is the Fermi level at which the first of these native defects costs nothing, and says nothing of whether a dopant dissolves or is shallow.", "But for a few atoms, the crystal's cell is nearly 4 copies of a smaller one. The smaller cell's bands and phonon branches are folded into this one's zone, so a gap may be direct, or a state or mode lie at Γ, only by that folding.", "The remaining notes are on the crystal's structure and ground state.", "In a wide-gap oxide of Ti, V, Nb, Ta, Mo or W, the gap in r²SCAN is typically 0 to 15% below the measured edge of absorption, by our tests."], "values": {"host_band_gap_eV": 5.04, "p_type_limit_above_valence_band_eV": 2.21, "n_type_limit_below_conduction_band_eV": 0.49, "growth_for_these_limits": "the best for each doping", "are_only_lower_bounds": true}, "structure": {"cell": {"a": 10.274, "c": 13.874}, "sites": [["Li", "3a", 0, 0, 0], ["Li", "3a", 0, 0, 0.4978], ["Li", "9b", 0.0001, 0.4999, 0.4984], ["Li", "9b", 0.1666, 0.8326, 0.3323], ["Ta", "3a", 0, 0, 0.7836], ["Nb", "3a", 0, 0, 0.2802], ["Nb", "9b", 0.0021, 0.5017, 0.281], ["Nb", "9b", 0.1666, 0.8334, 0.1135], ["O", "9b", 0.0222, 0.1717, 0.2171], ["O", "9b", 0.022, 0.3508, 0.7168], ["O", "9b", 0.0225, 0.6721, 0.2174], ["O", "9b", 0.0237, 0.8515, 0.7173], ["O", "9b", 0.1494, 0.4777, 0.217], ["O", "9b", 0.1497, 0.6719, 0.7173], ["O", "9b", 0.1616, 0.0185, 0.8834], ["O", "9b", 0.1615, 0.1445, 0.3839]], "relaxed_in": "r²SCAN", "starting_structure": "an ordered model of a disordered alloy, made by putting other elements into a structure from the Materials Project or the Crystallography Open Database and relaxing it with the learned potential PET-OMat"}, "ground_state": {"method": "r²SCAN", "program": "our DFT code", "energy_above_hull_meV_per_atom": 0, "magnetic_order": "none"}, "notes_on_the_results": {"notes": ["The limits are from vacancies of Li, Ta, Nb and O; interstitial Li, Ta, Nb and O; the antisites O on Li, O on Ta, O on Nb, Li on O, Ta on O, Ta on Li, Nb on O, Nb on Li, Li on Ta and Li on Nb. Of the sites of Li and O, only three each were calculated. Net charges are in brackets, with any spin. With its electrons paired, each is taken at its usual charges, or, if it has none, at growing charges of both signs, up to one that is too great for it, and beyond 4 only as far as its ions' full charges lead. Unpaired electrons are tried where one of those states has a level for them. A listed state needn't be the defect's stable one anywhere in the gap, and at a high charge may include carriers that the host traps beside it. The supercell has 80 atoms, and its images lie 10.3 Å apart. There, at one mean-value k-point, away from Γ, VASP relaxed 284 defect structures with PBEsol, and then, with r²SCAN, each defect's best at each charge that it held. A relaxation stops, often at its first step in the second functional, once it is predicted to gain under 4 meV more in the first or 8 meV in the second, and that gain is counted. One that runs out of steps may have up to 50 meV left. The size correction (after Kumagai and Oba) uses a static permittivity of 25 to 40 by axis.", "Aligned by the mean electrostatic potential, HSE06's valence-band top lies 0.72 eV below r²SCAN's, and its conduction-band bottom 0.37 eV above r²SCAN's, whose gap is 3.95 eV with the supercell's settings. These values leave out spin–orbit coupling, which narrows the ground state's gap by 0.05 eV. HSE06 can make a gap this wide too narrow, and both limits too hopeful. In our tests the limits were up to 0.7 eV too hopeful in main-group oxides and nitrides, and the gaps fell shortest in salts, while those of titanates and a tantalate were about right. The chemical potentials are bounded by the crystal's competing phases, calculated in our DFT code with r²SCAN at 0 K, and by O₂ at 1000 K and 1 bar, with free energies from CODATA and the NIST-JANAF tables. Any lower form of its own formula is ignored.", "With r²SCAN, VASP also relaxed the defects that come within 0.2 eV of setting a limit in a larger supercell, of 160 atoms whose images lie 12.7 Å apart, and corrected them likewise. That changed their energies by +0.15 eV for Ta on Li (4+), +0.39 eV for interstitial Ta (5+), +0.20 eV for Nb on Li (4+), +0.39 eV for interstitial Nb (5+), +0.04 eV for interstitial Li (+), 0.00 eV for the Li vacancy (−), +0.26 eV for Li on Nb (4−) and +0.11 eV for Li on Ta (4−). The results include those changes, while the structures and the other defects' energies are the first cell's. The first cell alone gave a p-type limit of 2.25 eV and an n-type limit of 0.53 eV. In our tests, doubling the cell once more moved such defects' pinning levels by 0.03 eV on average, either way, and by 0.16 at most.", "p-type limit: 2.21 eV, counted from the valence-band top into the gap. With the Fermi level there, Ta on Li (4+) costs nothing. This is in the growth that favours p-type doping most, with chemical potentials, counted from the elements at 0 K, of −2.97 eV for Li, −8.46 eV for Ta, −7.71 eV for Nb and −1.10 eV for O, in equilibrium with O₂ gas at 1000 K and 1 bar, solid LiNbO₃ from the Materials Project, solid LiTaO₃ from the Materials Project and solid Li₃NbO₄ from the Materials Project.", "In that growth, with the Fermi level at the valence-band top, the formation energies, in the order in which the donors would pin it, are −8.83 eV for Ta on Li (4+), −10.47 eV for interstitial Ta (5+), −8.31 eV for Nb on Li (4+), −10.02 eV for interstitial Nb (5+), −1.98 eV for interstitial Li (+), −11.87 eV for Ta on O (7+), −5.07 eV for Li on O (3+), −11.31 eV for Nb on O (7+), −3.11 eV for the O vacancy (2+), −5.69 eV for Li on O (4+, spin 1/2), −8.45 eV for Ta on O (6+, spin 1/2), −8.28 eV for Nb on O (6+, spin 1/2), −2.98 eV for the O vacancy (3+, spin 1/2), −4.83 eV for Nb on O (5+), −4.76 eV for Ta on O (5+), −1.39 eV for Nb on O (4+, spin 1/2), −1.11 eV for Ta on O (4+, spin 1/2), 0.21 eV for O on Li (3+), 0.89 eV for O on Li (2+, spin 1/2), 2.23 eV for Nb on O (3+), 3.10 eV for O on Ta (4+, spin 3/2), 2.51 eV for Ta on O (3+), 4.18 eV for O on Ta (3+, spin 1), 5.38 eV for O on Nb (3+, spin 2), 2.51 eV for O on Li (+), 5.16 eV for O on Ta (2+, spin 1/2), 6.15 eV for Nb on O (2+, spin 1/2), 6.41 eV for O on Nb (2+, spin 3/2), 7.03 eV for Ta on O (2+, spin 1/2), 4.00 eV for Li on O (+), 7.60 eV for O on Nb (+, spin 1), 7.60 eV for O on Ta (+, spin 2), 10.26 eV for Nb on O (+) and 10.89 eV for Ta on O (+). Where a defect costs more at a greater charge, by these energies it never takes that charge with the Fermi level in the gap. Ta on Li (4+) has 6 O at 1.93 to 2.08 Å, where Li had 6 O at 2.05 to 2.23 Å.", "n-type limit: 0.49 eV, counted from the conduction-band bottom into the gap. With the Fermi level there, the Li vacancy (−) and Li on Nb (4−) cost nothing. This is in the growth that favours n-type doping most, with chemical potentials, counted from the elements at 0 K, of −1.90 eV for Li, −2.17 eV for Ta, −1.42 eV for Nb and −3.55 eV for O, in equilibrium with solid LiNbO₃ from the Materials Project, solid LiTaO₃ from the Materials Project and solid LiNbO₂ from the Materials Project.", "In that growth, with the Fermi level at the conduction-band bottom, the formation energies, in the order in which the acceptors would pin it, are −0.49 eV for the Li vacancy (−), −1.95 eV for Li on Nb (4−), −1.46 eV for Li on Ta (4−), −1.15 eV for the Nb vacancy (5−), −0.65 eV for the Ta vacancy (5−), 0.41 eV for O on Li (3−), 0.68 eV for interstitial O (2−), 1.97 eV for the Nb vacancy (4−, spin 1/2), 2.43 eV for the Ta vacancy (4−, spin 1/2), 3.42 eV for O on Nb (5−), 3.87 eV for O on Ta (5−), 2.43 eV for Li on Nb (3−, spin 1/2), 5.62 eV for O on Nb (4−, spin 1/2), 2.85 eV for O on Li (2−, spin 1/2), 6.08 eV for O on Ta (4−, spin 1/2), 8.18 eV for O on Nb (3−), 8.76 eV for O on Ta (3−), 3.39 eV for interstitial O (−, spin 1/2), 4.77 eV for O on Li (−), 4.99 eV for Nb on O (−), 10.26 eV for O on Nb (2−, spin 1/2), 10.82 eV for O on Ta (2−, spin 1/2), 13.64 eV for O on Nb (−) and 14.17 eV for O on Ta (−). Around the Li vacancy (−), its 6 nearest O (at first 2.04 to 2.26 Å away) move about 0.1 Å outwards.", "O on Nb (4+) is left out, since it doesn't hold that charge here, and takes electrons from the valence band or from distant atoms. Li on O (2+), O on Ta (7−), O on Ta (6−), O on Nb (7−), O on Nb (6−), Li on O (−), Ta on O (−), Nb on O (3−) and Nb on O (2−) are left out, since each doesn't hold that charge here, and gives electrons to the conduction band or to distant atoms. Whether a defect holds a charge was tested only in PBEsol or r²SCAN, so a state that is left out might be held with the Fermi level between r²SCAN's band edge and HSE06's. Nb on Ta wasn't calculated, being neutral at the ions' usual charges. But such an added ion may take another charge, so a limit may be too hopeful. A hole or an electron in a wide orbital that is made of a band's own states is taken to move with that band's edge from r²SCAN to HSE06. The formation energies above include that change, which is 0.72 eV for the O vacancy (3+, spin 1/2), 0.73 eV for Li on O (+), 0.37 eV for Ta on O (2+, spin 1/2) and 0.72 eV for Li on Nb (3−, spin 1/2)."]}, "run_times": {"this_property": ["Our DFT code, HSE06 single point with band energies (40 atoms, 3×3×3 k-mesh, bands at 6 k-points): 4.4 min on 16 vCPUs (AMD EPYC).", "Our DFT code, r²SCAN single point with band energies (40 atoms, 54 k-points, bands at 4 k-points): 17 s on 16 vCPUs (AMD EPYC).", "Our DFT code, r²SCAN DFPT Γ-point phonons, permittivity and Born charges with their ground state (40 atoms, 3×3×3 k-mesh, further k-points of its own for the field's response): 2.0 min on 16 vCPUs (AMD EPYC).", "pydefect, finite-size charge corrections, 358 runs: 1 to 4 s each on 4 vCPUs, summing to 13 min.", "Its runs, timed or not, include those on the perfect crystal, and any on an element, but not those behind its hull of competing phases."]}}